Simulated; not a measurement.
{"formula": "YScFe4", "space_group": "F-43m", "property": "magnetic moments under pressure", "method": {"name": "r²SCAN, from cells of slightly less and more volume with the shape and atoms relaxed, at 0 K", "program": "dft", "known_error": "In our tests of r²SCAN on three strongly magnetic metals, the net moment's fall with pressure was within 12% of the measured one in two of them, but three times too small in YFe₂, and in 29 crystals whose d ln m/d ln V was 1 or more, another meta-GGA found no magnetic order in half, and typically differed by a factor of two in the rest."}, "notes": ["The remaining notes are on the crystal's structure and ground state.", "r²SCAN puts the magnetic metals Cr, Fe and Co too low in energy beside many of their compounds, so one that has been made can seem unstable, most of all where that element is among its competing phases.", "r²SCAN can give a metal moments that are too large, or that the real one lacks, and can choose the wrong order."], "values": {"log_moment_slope_with_log_volume": 0.87, "hydrostatic_bulk_modulus_GPa": 103}, "structure": {"cell": {"a": 7.21}, "sites": [["Y", "4a", 0, 0, 0], ["Sc", "4c", 0.25, 0.25, 0.25], ["Fe", "16e", 0.6248, 0.6248, 0.6248]], "relaxed_in": "r²SCAN", "starting_structure": "a calculated one from the Materials Project"}, "ground_state": {"method": "r²SCAN", "program": "dft", "energy_above_hull_meV_per_atom": 44, "magnetic_order": "ferrimagnetic"}, "notes_on_the_results": {"notes": ["With 2% less and more volume (steps of 0.02 in ln V), and the shape and atoms relaxed, in the same magnetic order, the pressure changes by +2.14 and −1.97 GPa, which is a bulk modulus of 103 GPa.", "The integral of the spin density's size, which is 2.21 μB per atom, changes by −1.74% when squeezed and by +1.74% when stretched, so d ln m/d ln V is 0.87. The net moment changes by −0.094 and +0.084 μB per formula unit."]}, "run_times": {"this_property": ["r²SCAN relaxation in a fixed cell, 3 runs (6 atoms, 1,024 k-points, spin-polarised): from 8 s (1 step) to 21 s (2 steps) on 16 vCPUs (AMD EPYC), summing to 38 s."]}}